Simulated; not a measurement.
{"title": "Electromigration barriers: the Pd adatom on Pd2Si(10-10)", "crystal": {"formula": "Pd2Si", "structure": "Fe2P type", "space group": "P-62m (189)", "r²SCAN conventional cell's edges in Å, and its angles": [6.471, 6.471, 3.501, 90.0, 90.0, 120.0]}, "face": "An ideal cut, bare and relaxed, with no search for a reconstruction or segregation. It has Pd and Si outermost. Of this plane's 7 ideal cuts it's the lowest in r²SCAN, at the exact composition. Those cuts are all between whole layers. A face with only part of its top layer wasn't among them, and can be lower.", "method": "Plane-wave PAW DFT, in a periodic slab of 90 atoms, 7.8 Å thick, with its lowest layers held, about 15 Å of vacuum and a dipole correction, at the perfect crystal's lattice at 0 K, with no spin–orbit coupling or zero-point energy. The learned potential PET-MAD proposed the starting structures, and gives none of the values. Structures and vibrations are r²SCAN's, without spin, with 0.25 eV of Gaussian smearing and k-points about 0.25 Å⁻¹ apart. Energies are single points on an interpolated mesh that is twice as fine, extrapolated from 0.15 eV of smearing to none, each with a search for lower electronic and magnetic states at 0.25 Å⁻¹. PBEsol and RPBE take those structures, scaled to their own volumes of the crystal. The smooth cutoff's middle is 390 eV in r²SCAN and 360 eV in the others.", "lab_check": "This method missed its lab check. The main method differed from 11 measured barriers of a metal's own adatom, on faces of Al, Cu, Ir, Rh and W, by 22% on average (9 too high), and gave no value for 1 more. Our limit for passing is 20%. Vacancies, formation energies and compounds' faces are unchecked.", "our_tests": "In r²SCAN, on pure metals, larger slabs moved 47 defects' easiest barriers on average by 5% of their mean size (0.29 eV at most, and 8 by over 10%), their formation energies by 10% (0.22 eV, and 22), and 39 activation energies by 4% (0.28 eV, and 7). Denser k-points moved barriers and activation energies by under 1% on average, and δD's prefactor by up to twofold. Compounds' faces weren't tested so. A search can miss a lower form or route. ", "about": "As this defect travels it carries 1 Pd atom with it. A migration barrier is the highest saddle of the lowest route found on which the defect advances without end, over the lowest form that has the same atoms, which needn't lie on that route. How much it carries depends on its number too, so the activation energy adds its formation energy, with atoms taken from or given to the bulk. That is an effective energy at 300 °C, with the chemical potentials that the bulk's single defects set at the exact composition. δD is its number per area in equilibrium, with its vibrations' entropy, times its diffusion coefficient and an atom's volume, on a terrace with no steps or thermal expansion. Neither δD nor the activation energy is given where it forms for under 0.15 eV in this slab, since a face with so cheap a defect wouldn't stay as it was cut. Rates are from classical harmonic transition-state theory, with the forms in equilibrium with each other, and are poor for barriers under about 0.15 eV. All methods use r²SCAN's vibrations of all the free atoms, in which any mode under 0.3 THz counts as that, but for a saddle's unstable one. Diffusion is that of a walk on the listed hops. A hop with no prefactor of its own takes that of r²SCAN's limiting one, and a form with no vibrations of its own takes the entropy of r²SCAN's lowest. The walk's count of parallel paths can be threefold off. The temperatures stand for a working chip, an accelerated test and the hottest step in making its wiring, at zero pressure. The current's force isn't calculated here. Lengths are in Å, volumes in Å³, charges in e and moments in μB. Directions have three indices. Bader charges are rough, and are left out where the program found their basins unstable.", "search": {"about": "The potential tried the extra atom's hops, alone and in exchange with a neighbour. The defect could have at most two further misplaced atoms or empty sites, within about 5 Å, and no deeper than 1.6 Å. It sought no saddle over 7 eV. r²SCAN screened the likely hops by single points, and refined the lowest routes by climbing-image elastic bands.", "on the potential": {"forms": 5, "elastic bands": 84}, "in r²SCAN": {"single points": 16, "relaxations": 3, "elastic bands": 3}}, "supercell": [[10.5036, -6.4714, 0.0], [10.5036, 6.4714, 0.0], [0.0, 0.0, 23.0]], "top layers of the clean face, in r²SCAN": {"Si": {"mean Bader charge": 0.78}, "Pd": {"mean Bader charge": -0.48}}, "forms, with energies over each method's lowest": [{"form": 1, "energy, eV": {"r²SCAN": 0.0, "PBEsol": 0.0, "RPBE": 0.0}, "in r²SCAN": {"parts": [{"part": "Pd adatom", "height over the top": 1.2, "straight beneath": "Pd, 2.8 down", "neighbours": {"Si": "2 at 2.34", "Pd": "1 at 2.83, 2 at 2.86, 1 at 2.93"}, "Bader charge": -0.44}], "structure": {"elements, in order": "Si12Pd24Si18Pd37", "positions": [[0.0, 0.0, 6.8375], [12.2542, -3.2357, 8.7057], [3.5012, 0.0, 6.8375], [5.2518, 3.2357, 8.7057], [7.0024, 0.0, 6.8375], [8.753, 3.2357, 8.7057], [10.5036, 0.0, 6.8375], [12.2542, 3.2357, 8.7057], [14.0048, 0.0, 6.8375], [5.2518, -3.2357, 8.7057], [17.506, 0.0, 6.8375], [8.753, -3.2357, 8.7057], [12.2542, -1.9623, 6.5], [10.5036, -4.0921, 7.2223], [10.5036, -1.5228, 8.7057], [1.7506, 0.6888, 8.7057], [15.7554, -1.9623, 6.5], [14.0048, -4.0921, 7.2223], [14.0048, -1.5228, 8.7057], [5.2518, 0.6888, 8.7057], [8.753, 4.5091, 6.5], [7.0024, 2.3793, 7.2223], [17.506, -1.5228, 8.7057], [8.753, 0.6888, 8.7057], [12.2542, 4.5091, 6.5], [10.5036, 2.3793, 7.2223], [10.5036, 4.9486, 8.7057], [12.2542, 0.6888, 8.7057], [5.2518, -1.9623, 6.5], [14.0048, 2.3793, 7.2223], [3.5012, -1.5228, 8.7057], [15.7554, 0.6888, 8.7057], [8.753, -1.9623, 6.5], [7.0024, -4.0921, 7.2223], [7.0024, -1.5228, 8.7057], [19.2566, 0.6888, 8.7057], [10.5034, 6.4428, 10.5533], [10.5039, -3.3827, 12.4571], [1.7589, -0.1408, 14.2456], [3.5081, -0.0258, 10.5487], [14.0236, -3.3625, 12.4865], [5.2603, -0.1575, 14.2345], [7.0221, -0.0264, 10.5663], [7.018, 3.1043, 12.503], [8.7818, -0.14, 14.2948], [10.5036, -0.0095, 10.5287], [10.5016, 3.1328, 12.4968], [12.2248, -0.1347, 14.2945], [13.9837, -0.027, 10.5671], [13.9936, 3.1045, 12.5031], [15.7486, -0.1616, 14.2346], [17.4998, -0.0255, 10.5478], [6.9816, -3.3625, 12.4865], [19.2475, -0.1371, 14.2451], [10.5039, -4.1093, 10.187], [12.2766, -2.023, 10.8985], [12.256, -5.3018, 12.0633], [10.504, -0.9059, 12.726], [10.5046, -4.9871, 14.3634], [14.0154, -4.1104, 10.201], [15.7321, -1.9816, 10.9087], [5.2648, 1.1552, 12.0626], [13.9694, -0.9175, 12.8511], [3.5245, 1.4832, 14.3395], [15.765, -2.6921, 13.9767], [7.0011, 2.3768, 10.2102], [8.7593, 4.4868, 10.899], [8.7467, 1.1885, 12.0869], [17.5054, -0.9146, 12.8048], [7.0059, 1.4852, 14.359], [8.7442, 3.8089, 13.9972], [10.5041, 2.3733, 10.2125], [12.2485, 4.4884, 10.8991], [12.2608, 1.1918, 12.0897], [10.5031, 5.5671, 12.8229], [10.5004, 1.5582, 14.3384], [12.2626, 3.8051, 13.9932], [14.0057, 2.3765, 10.2105], [5.2737, -1.9818, 10.9083], [15.7422, 1.1516, 12.0603], [3.5028, -0.9143, 12.8064], [14.0066, 1.4852, 14.3591], [5.2434, -2.6889, 13.9799], [6.9916, -4.11, 10.2012], [8.7319, -2.0234, 10.8986], [8.7513, -5.2994, 12.0639], [7.0373, -0.9178, 12.8487], [17.4792, 1.4839, 14.3389], [8.777, -2.745, 13.9449], [10.5053, -1.1181, 15.5432], [12.2295, -2.7449, 13.9451]]}}}, {"form": 2, "energy, eV": {"r²SCAN": 0.55, "PBEsol": 0.6, "RPBE": 0.62}, "in r²SCAN": {"parts": [{"part": "Pd on Si's site", "site's depth under the top": 0.1}, {"part": "Si adatom", "height over the top": 1.16, "straight beneath": "no atom", "neighbours": {"Pd": "1 at 2.26, 2 at 2.32, 1 at 2.39"}}], "the parts' distances from each other, from an antisite's lattice site": [2.41], "other atoms far off any site, with that distance": [["Pd", 0.73]]}}, {"form": 3, "energy, eV": {"r²SCAN": 0.74, "PBEsol": 0.76, "RPBE": 0.63}, "in r²SCAN": {"parts": [{"part": "Pd adatom", "height over the top": 1.73, "straight beneath": "Pd, 4.0 down", "neighbours": {"Si": "1 at 2.26", "Pd": "2 at 2.66, 1 at 3.09"}}]}}], "hops, with energies likewise": [{"hop": 1, "from form": 2, "to form": 1, "moves": ["Si goes 2.37 Å, from off the sites to Si's site", "Pd goes 2.03 Å, from Si's site to off the sites"], "saddle, eV": {"r²SCAN": 0.67, "PBEsol": 0.74, "RPBE": 0.71}, "r²SCAN Vineyard prefactor from form 1, THz": 0.42}, {"hop": 2, "from form": 3, "to form": 1, "moves": ["Pd goes 3.14 Å"], "saddle, eV": {"r²SCAN": 1.07, "PBEsol": 1.16, "RPBE": 0.86}}, {"hop": 3, "from form": 1, "to form": 3, "moves": ["Pd goes 4.33 Å"], "saddle, eV": {"r²SCAN": 1.78, "PBEsol": 1.81, "RPBE": 1.6}, "r²SCAN Vineyard prefactor from form 1, THz": 1.2}], "directions": {"along [001]": {"the hops in one period of r²SCAN's route, each in some orientation and sense": [1, 1], "limiting hop": {"r²SCAN": 1, "PBEsol": 1, "RPBE": 1}, "migration barrier, eV": {"r²SCAN": 0.67, "PBEsol": 0.74, "RPBE": 0.71, "spread": "0.06 eV, or 9% of their mean size"}, "activation energy, with its formation, eV": {"r²SCAN": 0.96, "PBEsol": 1.04, "RPBE": 0.86, "spread": "0.18 eV, or 19% of their mean size"}, "rates": {"r²SCAN unstable mode, i THz": 0.8, "r²SCAN Vineyard prefactor from form 1, in the fixed cell, THz": 0.42, "log10 of the passages over one such saddle each way, per second, over the number of defects in the lowest form": {"100 °C": {"r²SCAN": 2.5, "PBEsol": 1.7, "RPBE": 2.0, "spread": 0.8}, "300 °C": {"r²SCAN": 5.7, "PBEsol": 5.1, "RPBE": 5.4, "spread": 0.6}, "400 °C": {"r²SCAN": 6.6, "PBEsol": 6.1, "RPBE": 6.3, "spread": 0.5}}}, "log10 of the defect's own diffusion coefficient at 300 °C, in cm²/s": {"r²SCAN": -9.5, "PBEsol": -10.1, "RPBE": -9.8}, "log10 of δD, in cm³/s": {"100 °C": {"r²SCAN": -24.2, "PBEsol": -25.7, "RPBE": -22.9, "spread": 2.8}, "300 °C": {"r²SCAN": -19.8, "PBEsol": -20.8, "RPBE": -19.0, "spread": 1.8}, "400 °C": {"r²SCAN": -18.6, "PBEsol": -19.5, "RPBE": -17.8, "spread": 1.7}}, "limiting saddle, in r²SCAN": {"moving atoms": [{"element": "Si", "off the straight line": 0.07, "neighbours": {"Pd": "3 at 2.28, 1 at 2.43"}, "Bader charge": 1.0}, {"element": "Pd", "neighbours": {"Si": "1 at 2.28, 1 at 2.62", "Pd": "1 at 2.63, 1 at 2.75, 1 at 2.79, 1 at 3.06"}, "Bader charge": -0.36}], "structure": {"elements, in order": "Si12Pd24Si18Pd37", "positions": [[0.0, 0.0, 6.8375], [12.2542, -3.2357, 8.7057], [3.5012, 0.0, 6.8375], [5.2518, 3.2357, 8.7057], [7.0024, 0.0, 6.8375], [8.753, 3.2357, 8.7057], [10.5036, 0.0, 6.8375], [12.2542, 3.2357, 8.7057], [14.0048, 0.0, 6.8375], [5.2518, -3.2357, 8.7057], [17.506, 0.0, 6.8375], [8.753, -3.2357, 8.7057], [12.2542, -1.9623, 6.5], [10.5036, -4.0921, 7.2223], [10.5036, -1.5228, 8.7057], [1.7506, 0.6888, 8.7057], [15.7554, -1.9623, 6.5], [14.0048, -4.0921, 7.2223], [14.0048, -1.5228, 8.7057], [5.2518, 0.6888, 8.7057], [8.753, 4.5091, 6.5], [7.0024, 2.3793, 7.2223], [17.506, -1.5228, 8.7057], [8.753, 0.6888, 8.7057], [12.2542, 4.5091, 6.5], [10.5036, 2.3793, 7.2223], [10.5036, 4.9486, 8.7057], [12.2542, 0.6888, 8.7057], [5.2518, -1.9623, 6.5], [14.0048, 2.3793, 7.2223], [3.5012, -1.5228, 8.7057], [15.7554, 0.6888, 8.7057], [8.753, -1.9623, 6.5], [7.0024, -4.0921, 7.2223], [7.0024, -1.5228, 8.7057], [19.2566, 0.6888, 8.7057], [10.6976, 6.4051, 10.6601], [10.3873, -3.3608, 12.4772], [3.4112, -0.01, 10.5315], [14.1428, -3.3034, 12.4624], [4.9858, -0.3075, 14.3304], [6.9889, -0.0182, 10.563], [6.8605, 3.075, 12.5256], [8.6635, -0.0923, 14.2081], [10.4618, -0.042, 10.57], [10.5298, 3.1555, 12.4672], [12.2415, -0.1449, 14.2295], [14.0183, -0.0399, 10.5654], [14.0496, 3.0676, 12.4449], [15.8489, -0.0762, 14.2498], [17.5144, -0.0157, 10.5177], [6.9628, -3.3137, 12.4938], [19.3089, -0.3003, 14.1386], [1.7795, 1.6499, 15.2796], [10.5307, -4.1014, 10.2102], [12.2586, -1.9326, 10.9137], [12.2881, -5.1893, 12.1736], [10.4848, -0.9327, 12.8498], [10.1991, -4.8608, 14.3696], [12.245, -2.7815, 13.9519], [13.9746, -4.0901, 10.1916], [15.7259, -2.0161, 10.8955], [5.2011, 1.096, 11.9758], [14.0261, -0.9196, 12.8583], [3.8723, 1.7601, 14.3741], [15.8392, -2.5069, 14.149], [7.0243, 2.4042, 10.2238], [8.8899, 4.5599, 10.9306], [8.7124, 1.1556, 12.0746], [17.49, -0.9306, 12.7404], [6.8242, 1.4616, 14.3294], [8.7276, 3.7233, 13.8813], [10.4691, 2.3362, 10.1999], [12.1847, 4.3889, 10.8916], [12.2529, 1.099, 12.0249], [10.7615, 5.581, 13.024], [10.4592, 1.4646, 14.3179], [12.3302, 3.5201, 13.9347], [14.0059, 2.3503, 10.1807], [5.2592, -2.0171, 10.8797], [15.754, 1.1925, 12.076], [3.4309, -0.9763, 12.6768], [14.0429, 1.4189, 14.3802], [5.1823, -2.7461, 14.0306], [7.0192, -4.1024, 10.2217], [8.7275, -2.0, 10.926], [8.8503, -5.4959, 11.9309], [6.8868, -0.8994, 12.8597], [17.6513, 1.4973, 14.2518], [8.669, -2.5918, 14.0214], [2.4894, -0.5044, 15.0885]]}}}, "across [001]": {"the hops in one period of r²SCAN's route, each in some orientation and sense": [3, 2], "limiting hop": {"r²SCAN": 3, "PBEsol": 3, "RPBE": 3}, "migration barrier, eV": {"r²SCAN": 1.78, "PBEsol": 1.81, "RPBE": 1.6, "spread": "0.21 eV, or 12% of their mean size"}, "activation energy, with its formation, eV": {"r²SCAN": 2.06, "PBEsol": 2.11, "RPBE": 1.75, "spread": "0.36 eV, or 18% of their mean size"}, "rates": {"r²SCAN unstable mode, i THz": 1.9, "r²SCAN Vineyard prefactor from form 1, in the fixed cell, THz": 1.2, "log10 of the passages over one such saddle each way, per second, over the number of defects in the lowest form": {"100 °C": {"r²SCAN": -11.9, "PBEsol": -12.3, "RPBE": -9.5, "spread": 2.8}, "300 °C": {"r²SCAN": -3.5, "PBEsol": -3.8, "RPBE": -2.0, "spread": 1.8}, "400 °C": {"r²SCAN": -1.2, "PBEsol": -1.4, "RPBE": 0.1, "spread": 1.5}}}, "log10 of the defect's own diffusion coefficient at 300 °C, in cm²/s": {"r²SCAN": -17.6, "PBEsol": -17.9, "RPBE": -16.0}, "log10 of δD, in cm³/s": {"100 °C": {"r²SCAN": -37.5, "PBEsol": -38.5, "RPBE": -33.3, "spread": 5.2}, "300 °C": {"r²SCAN": -27.9, "PBEsol": -28.7, "RPBE": -25.2, "spread": 3.5}, "400 °C": {"r²SCAN": -25.2, "PBEsol": -25.9, "RPBE": -22.9, "spread": 3.0}}, "limiting saddle, in r²SCAN": {"moving atoms": [{"element": "Pd", "off the straight line": 0.19, "neighbours": {"Pd": "1 at 2.56, 1 at 2.58, 1 at 3.30, 1 at 3.42"}, "Bader charge": -0.09}], "structure": {"elements, in order": "Si12Pd24Si18Pd37", "positions": [[0.0, 0.0, 6.8375], [12.2542, -3.2357, 8.7057], [3.5012, 0.0, 6.8375], [5.2518, 3.2357, 8.7057], [7.0024, 0.0, 6.8375], [8.753, 3.2357, 8.7057], [10.5036, 0.0, 6.8375], [12.2542, 3.2357, 8.7057], [14.0048, 0.0, 6.8375], [5.2518, -3.2357, 8.7057], [17.506, 0.0, 6.8375], [8.753, -3.2357, 8.7057], [12.2542, -1.9623, 6.5], [10.5036, -4.0921, 7.2223], [10.5036, -1.5228, 8.7057], [1.7506, 0.6888, 8.7057], [15.7554, -1.9623, 6.5], [14.0048, -4.0921, 7.2223], [14.0048, -1.5228, 8.7057], [5.2518, 0.6888, 8.7057], [8.753, 4.5091, 6.5], [7.0024, 2.3793, 7.2223], [17.506, -1.5228, 8.7057], [8.753, 0.6888, 8.7057], [12.2542, 4.5091, 6.5], [10.5036, 2.3793, 7.2223], [10.5036, 4.9486, 8.7057], [12.2542, 0.6888, 8.7057], [5.2518, -1.9623, 6.5], [14.0048, 2.3793, 7.2223], [3.5012, -1.5228, 8.7057], [15.7554, 0.6888, 8.7057], [8.753, -1.9623, 6.5], [7.0024, -4.0921, 7.2223], [7.0024, -1.5228, 8.7057], [19.2566, 0.6888, 8.7057], [10.5522, 6.4375, 10.5466], [10.3091, -3.3818, 12.5034], [1.7093, -0.0247, 14.2837], [3.4468, -0.039, 10.567], [14.1866, -3.3834, 12.489], [5.235, -0.2426, 14.2208], [7.0547, -0.0381, 10.5733], [6.9018, 3.0878, 12.5141], [8.7707, -0.0541, 14.3092], [10.4478, -0.0195, 10.5436], [10.6167, 3.0804, 12.516], [12.2611, -0.3013, 14.185], [14.0799, -0.0188, 10.5497], [13.8988, 3.1011, 12.5249], [15.766, -0.027, 14.2846], [17.4415, -0.0219, 10.5508], [7.1663, -3.3692, 12.5544], [19.2488, -0.3173, 14.2017], [10.5178, -4.0902, 10.2131], [12.266, -1.9018, 10.894], [12.2374, -5.2864, 12.0759], [10.4157, -0.9222, 12.7904], [10.3286, -5.0425, 14.3067], [13.988, -4.1067, 10.2129], [15.764, -2.0488, 10.883], [5.2464, 1.0618, 12.0281], [14.1182, -0.9127, 12.8026], [3.5501, 1.5047, 14.3711], [15.7686, -2.6602, 14.1263], [7.0177, 2.3578, 10.218], [8.7385, 4.5491, 10.8836], [8.7466, 1.2435, 12.1385], [17.4277, -0.938, 12.8178], [6.9029, 1.4668, 14.3587], [8.7516, 3.7094, 13.89], [10.4844, 2.3726, 10.2195], [12.2672, 4.4263, 10.897], [12.2624, 1.0468, 11.9838], [10.5611, 5.5151, 12.8019], [10.6347, 1.4523, 14.3422], [12.2461, 3.814, 14.1137], [14.0362, 2.3779, 10.2229], [5.2478, -1.8667, 10.8927], [15.7724, 1.2658, 12.1436], [3.426, -0.9213, 12.8547], [13.8816, 1.4634, 14.3435], [5.2597, -2.74, 13.8779], [6.9767, -4.0849, 10.2296], [8.7407, -2.0368, 10.8955], [8.7445, -5.438, 11.9701], [7.088, -0.9414, 12.8571], [17.6495, 1.4671, 14.3523], [8.8077, -2.6218, 14.2299], [11.4491, -3.4738, 16.0148], [12.2733, -2.7278, 13.7128]]}}}}, "for reference, copper's adatom on (111), calculated alike": {"migration barrier, eV": {"r²SCAN": 0.05, "PBEsol": 0.05, "RPBE": 0.05}, "activation energy, with its formation, eV": {"r²SCAN": 0.94, "PBEsol": 0.99, "RPBE": 0.75}}, "doubts": ["Some of these results are doubtful; see the notes after them."], "notes_on_the_results": {"doubts": ["The crystal distorts easily: one vacancy or antisite can shift half of the bulk cell's atoms by about 0.08 Å or more, so its defects' energies and entropies may depend on the cell more than most crystals' do.", "The perfect crystal is close to unstable: its cell's softest vibration, of 0.4 THz, goes to 0.8i THz when its lengths grow by 1%. So its harmonic entropies and prefactors, and the numbers of defects and rates that rest on them, may be off tenfold or more."]}, "run_times": ["r²SCAN relaxation of the crystal, and its stresses in each functional, in the DFT code (9 atoms): 95 s on 16 vCPUs (AMD EPYC).", "r²SCAN relaxation of the clean face in the DFT code (15 atoms): 15 s on 16 vCPUs (AMD EPYC).", "r²SCAN relaxation (90 atoms): 59 s on 16 vCPUs (AMD EPYC 9755).", "r²SCAN single point, with a search for lower electronic states, in the DFT code, 7 runs (90 to 91 atoms): 23 to 34 s each on one H100.", "PBEsol single point, with a search for lower electronic states, in the DFT code, 7 runs (90 to 91 atoms): 15 to 25 s each on one H100.", "RPBE single point, with a search for lower electronic states, in the DFT code, 7 runs (90 to 91 atoms): 15 to 21 s each on one H100.", "r²SCAN vibrations in the DFT code (90 atoms): 53 s on one H100.", "search for forms and paths on a learned potential (91 atoms): 726 s on 16 vCPUs (Intel Xeon).", "r²SCAN single points on proposed structures in the DFT code, 2 runs (91 atoms): 245 to 268 s each on 16 vCPUs (AMD EPYC 9755, Intel Xeon 6975P-C).", "r²SCAN single points on proposed structures in the DFT code (91 atoms): 15 s on one H100.", "r²SCAN relaxation, 3 runs (91 atoms): 11 to 15 s each on one H100.", "r²SCAN climbing-image elastic band in the DFT code, 3 runs (91 atoms): 27 to 38 s each on one H100.", "r²SCAN vibrations, for some of the atoms, in the DFT code, 11 runs (91 atoms): 69 to 104 s each on one H100."]}